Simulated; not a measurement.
{"formula": "Ca12Al14O33", "space_group": "I-4", "property": "relaxed structure and ground state", "method": {"name": "optB88-vdW", "program": "VASP 6.6.1", "in_general": "The crystal is relaxed with density functional theory in VASP, a plane-wave PAW code, using optB88-vdW, a nonlocal van der Waals functional, with spin. DFT starts from a learned potential's guess (PET-MAD or PET-OMat) where that lies near the starting structure, and from the starting structure too where the guess goes far. A few collinear magnetic orders are tried wherever a moment survives, and the relaxation keeps the starting symmetry unless such an order lowers it. All this is at 0 K, for perfectly ordered crystals, without zero-point energy, spin–orbit coupling or a Hubbard U. VASP gives the energies, forces and stresses, and our own optimiser moves the atoms and the cell, with the stress corrected for the finite cutoff.", "caveats": ["The real crystal has an extra oxide ion in a sixth of its cages, at random. This is an ordered model of it."]}, "values": {"volume_Å3_per_atom": 14.69, "density_g_per_cm3": 2.66, "formation_energy_eV_per_atom": -3.333, "band_gap_eV": 1.8, "least_direct_gap_eV": 1.8, "magnetic_order": "none"}, "structure": {"cell": {"a": 12.048, "c": 11.945}, "sites": [["Ca", "4e", 0, 0, 0.3217], ["Ca", "4f", 0, 0.5, 0.5148], ["Ca", "8g", 0.1111, 0.2471, 0.1225], ["Ca", "8g", 0.1355, 0.7542, 0.6232], ["Al", "2a", 0, 0, 0], ["Al", "2c", 0, 0.5, 0.25], ["Al", "8g", 0.0164, 0.7691, 0.8567], ["Al", "8g", 0.0182, 0.7304, 0.3923], ["Al", "8g", 0.1259, 0.2504, 0.6258], ["O", "2b", 0, 0, 0.5], ["O", "8g", 0.0352, 0.1905, 0.7231], ["O", "8g", 0.0371, 0.3089, 0.5252], ["O", "8g", 0.0592, 0.5968, 0.3413], ["O", "8g", 0.0608, 0.893, 0.9213], ["O", "8g", 0.0678, 0.3185, 0.9364], ["O", "8g", 0.0693, 0.1936, 0.3064], ["O", "8g", 0.1473, 0.7112, 0.8146], ["O", "8g", 0.1539, 0.7793, 0.4283]], "relaxed_in": "optB88-vdW", "starting_structure": "a calculated one from the Alexandria database", "before_relaxation": {"space_group": "I-4", "cell": {"a": 12.117, "c": 12.015}, "sites": [["Ca", "4e", 0, 0, 0.3227], ["Ca", "4f", 0, 0.5, 0.5141], ["Ca", "8g", 0.1116, 0.2468, 0.1232], ["Ca", "8g", 0.1354, 0.7535, 0.6234], ["Al", "2a", 0, 0, 0], ["Al", "2c", 0, 0.5, 0.25], ["Al", "8g", 0.0167, 0.7694, 0.857], ["Al", "8g", 0.0179, 0.7304, 0.3927], ["Al", "8g", 0.1258, 0.2504, 0.6257], ["O", "2b", 0, 0, 0.5], ["O", "8g", 0.0352, 0.1921, 0.7234], ["O", "8g", 0.037, 0.3082, 0.5253], ["O", "8g", 0.0578, 0.5972, 0.3412], ["O", "8g", 0.0599, 0.8933, 0.9209], ["O", "8g", 0.0672, 0.3179, 0.9366], ["O", "8g", 0.0697, 0.1941, 0.3074], ["O", "8g", 0.1475, 0.7116, 0.8161], ["O", "8g", 0.1533, 0.7797, 0.4272]]}}, "notes_on_the_results": {"notes": ["Relaxed Ca₁₂Al₁₄O₃₃: space group I-4, 59 atoms in the primitive cell, 14.69 Å³ per atom, 2.66 g/cm³", "Neighbours: Ca1 has 5 O (1 at 2.13, 2 at 2.39 and 2 at 2.48 Å) [distorted CaO₅ square pyramid; 2 more O at 3.26 Å]. Ca2, Ca3 and Ca4 have 6 O at 2.31 to 2.57 Å [distorted CaO₆ trigonal prism]. Al1, Al2, Al3 and Al5 have 4 O at 1.75 to 1.80 Å [AlO₄ tetrahedron, angles 99 to 117°]. Al4 has 4 O (1 at 1.73, 1 at 1.78 and 2 at 1.79 Å) [AlO₄ tetrahedron, angles 97 to 122°]. O1 has 2 Ca at 2.13 Å (180° apart). O2, O3, O4, O8 and O9 have 2 Al at 1.75 to 1.80 Å (134 to 137° apart) and 2 Ca at 2.35 to 2.57 Å. O5 has 2 Al at 1.76 Å (137° apart) and 1 Ca at 2.31 Å. O6 and O7 have 1 Al at 1.73 to 1.75 Å and 3 Ca at 2.34 to 2.48 Å. The shortest Ca–Al distance is 3.11 Å, Al–Al 3.26 Å and Ca–Ca 3.44 Å.", "Formation energy: −3.333 eV per atom, from fcc Ca (space group Fm-3m), fcc Al (space group Fm-3m) and O₂ molecules.", "Magnetism: no moments survive from a start with parallel spins.", "Band gap (optB88-vdW): 1.80 eV, direct, at Γ."]}, "run_times": {"this_calculation": ["The learned potential PET-MAD, first guess at the structure, which DFT may not use (59 atoms): 22 s on 4 vCPUs (AMD EPYC).", "VASP, optB88-vdW single point, 2 runs (59 atoms): 4.5 min (3×3×3 k-mesh) and 6.5 min (2×2×2 k-mesh, spin-polarised, light settings) on 32 vCPUs (AMD EPYC).", "The learned potential PET-OMat, finite-difference Hessian to precondition DFT's relaxation (59 atoms): 22 s on 4 vCPUs (AMD EPYC).", "VASP, optB88-vdW relaxation (59 atoms, 2×2×2 k-mesh, 4 steps): 9.5 min on 32 vCPUs (AMD EPYC).", "VASP, optB88-vdW single point with band energies (59 atoms, 16 k-points, bands at 17 k-points): 8.9 min on 32 vCPUs (AMD EPYC).", "Together these used 16 vCPU-hours."]}}